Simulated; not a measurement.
{"formula": "Pd2Pt3In2", "space_group": "C2/m", "property": "plasma frequency and Fermi velocity", "method": {"name": "r²SCAN", "program": "The DFT code and BoltzTraP2 26.3.1", "known_error": "In our tests on 28 metals, its plasma frequencies missed the measured ones by 13% in the median and were mostly too high, most of all in the magnets Fe and FeSn, at 1.7 and 2.6 times the measured."}, "notes": ["BoltzTraP2 interpolated the bands from 1326 irreducible k-points. The sums over the Fermi surface are at 300 K, without spin–orbit coupling. The plasma frequency is Drude's, unscreened. All electrons are taken to have one mean free path λ, which isn't calculated. Correlations that make electrons heavier are left out."], "values": {"plasma_frequency_eV": 5.15, "rms_fermi_velocity_1e5_m_per_s": 5.78, "resistivity_times_mean_free_path_1e-16_ohm_m2": 11.7, "lowest_plasma_frequency_eV": 4.37, "highest_plasma_frequency_eV": 5.74, "resistivity_times_mean_free_path_along_best_axis_1e-16_ohm_m2": 9.57, "resistivity_times_mean_free_path_along_worst_axis_1e-16_ohm_m2": 15.0}, "structure": {"cell": {"a": 8.788, "b": 4.037, "c": 6.572, "beta": 99.62}, "sites": [["Pd", "4i", 0.1396, 0, 0.4235], ["Pt", "2a", 0, 0, 0], ["Pt", "4i", 0.2825, 0, 0.8523], ["In", "4i", 0.4242, 0, 0.2742]], "relaxed_in": "r²SCAN", "starting_structure": "a calculated one from the Alexandria database"}, "ground_state": {"method": "r²SCAN", "program": "dft", "energy_above_hull_meV_per_atom": 74, "magnetic_order": "none"}, "notes_on_the_results": {"notes": ["The plasma frequency is 5.74 eV at 4° from a, 5.23 along b and 4.37 at 4° from the normal to the ab plane, with a root mean square of 5.15. On their own k-mesh, these sums have 0.50 states per eV and atom at the Fermi level.", "The resistivity times λ is 9.57 × 10⁻¹⁶ Ω m² at 7° from a, 11.8 along b and 15.0 at 7° from the normal to the ab plane, with a harmonic mean of 11.7."]}, "run_times": {"this_property": ["r²SCAN single point with band energies, 5 runs (7 atoms, 400 k-points): from 9 s (bands at 199 k-points) to 19 s (bands at 1,326 k-points) on 16 vCPUs (AMD EPYC), summing to 71 s.", "BoltzTraP2, band interpolation and Boltzmann transport, 3 runs (7 atoms, 5 bands): from 8 s (199 irreducible k-points) to 12 s (1,326 irreducible k-points) on 4 vCPUs (AMD EPYC), summing to 30 s.", "Together these used 21 vCPU-minutes."]}}